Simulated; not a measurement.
{"formula": "YAuO2", "space_group": "R-3m", "property": "Mössbauer parameters", "of": {"nucleus": "197Au"}, "method": {"name": "r²SCAN", "program": "dft", "known_error": "Those of linear gold(I) were 11 to 38% too small, and those of square-planar gold(III) up to 1.9 mm/s off, most of all where the measured one is near zero."}, "notes": ["Spin–orbit coupling is left out, which can move the gradients at and beside Au. In our tests it moved some heavy elements' by next to nothing, and Bi's in Bi₂Se₃ by over half.", "The remaining notes are on the crystal's structure and ground state.", "In our tests on compounds of Rh, Ir, Pd, Pt or Au with oxygen or a halogen, the gap in r²SCAN was typically 30 to 50% narrower than HSE06's, which may itself be too wide.", "With spin–orbit coupling a gap in r²SCAN is usually too narrow, so it needn't be nearer the real one than the gap without."], "values": {"sites": {"Au": {"isomer_shift_mm_per_s": null, "quadrupole_splitting_mm_per_s": -3.92, "Vzz_1e21_V_per_m2": -36.9, "asymmetry": 0, "Vzz_axis": "along c (towards a neighbouring O)"}}}, "structure": {"cell": {"a": 3.556, "c": 18.08}, "sites": [["Y", "3a", 0, 0, 0], ["Au", "3b", 0, 0, 0.5], ["O", "6c", 0, 0, 0.3883]], "relaxed_in": "r²SCAN", "starting_structure": "a calculated one from the Alexandria database"}, "ground_state": {"method": "r²SCAN", "program": "dft", "energy_above_hull_meV_per_atom": 60, "magnetic_order": "none"}, "notes_on_the_results": {"notes": ["The parameters are for atoms at rest. Velocities are for the γ ray of 77.3 keV. The splitting has the sign of eQVzz, for the ground level's tabulated quadrupole moment Q of +547 mb (Stone, IAEA, INDC(NDS)-0833, 2021).", "At Au the isomer shift comes out as +1.23 mm/s.", "By Löwdin's projections in the DFT code, Au's d orbitals hold 9.54 electrons, and dxy + dx²−y² − (dxz + dyz)/2 − dz² is +0.40, with z along the axis of Vzz. These counts move charge from anions to cations, so they compare only between sites with like neighbours, and to about 0.03 electron. A positive imbalance makes Vzz more positive, but uneven p orbitals, which aren't counted, often outweigh it.", "The isomer shift is against a source in Pt, from the density at the nucleus by a straight line that is fitted to the measured shifts of 12 sites. It misses those by nearly a fifth of their range, so the shift isn't given as a value."]}, "run_times": {"this_property": ["r²SCAN single point with electric field gradients (4 atoms, 578 k-points): 9 s on 4 vCPUs (Intel Xeon).", "r²SCAN single point (4 atoms, 578 k-points): 5 s on 4 vCPUs (AMD EPYC).", "Together these used 56 vCPU-seconds."]}}